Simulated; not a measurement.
{"formula": "Rb3IrO6", "space_group": "P4/mnc", "property": "magnetic ground state among collinear orders", "method": {"name": "r²SCAN", "program": "dft", "known_error": "On insulators without a U in our tests, it told rightly whether a magnet has a net moment or is an antiferromagnet in 124 of 135, missed measured ordered moments by 0.4 μB on average, and gave an order to 9 of 22 that really have none. Its competing phases and elements may have used any of our builds. Put on one zero, their energies agreed within 0.13 meV per atom in nine of ten, but about one magnetic run in fifty ended in another state."}, "notes": ["The moments are spins alone, and a site's is that within a sphere whose radius is about 0.4 of its atom's shortest bond.", "A label such as O2 counts that element's sites, in the structure's order.", "The values with spin–orbit coupling rest on a further run, with no atom moved and the spins started along c. All the others leave it out.", "Where the moments lie on non-metals, the gap in r²SCAN can be far narrower than a hybrid functional's."], "caution": "Some of these results are doubtful; see the notes after them.", "values": {"magnetic_order": "antiferromagnetic", "kind_of_order_is_decided_in_this_method": true, "net_moment_μB_per_formula_unit": 0.0, "site_moments_μB": {"O2": [0.35, -0.35]}, "with_spin_orbit": {"sizes_of_spin_moments_μB": {"O": {"from": 0.0, "to": 0.36}}}, "without_it_on_the_same_k_points": {"sizes_of_spin_moments_μB": {"O": {"from": 0.0, "to": 0.35}}}, "list_of_orders": [{"order": "spins opposed in all of the O1–O2 pairs at 2.61 Å, none of the O2–O2 pairs at 3.63 Å and all of the O1–O2 pairs at 3.89 Å", "energy_meV_per_magnetic_atom": -1.7}, {"order": "spins opposed in all of the O2–O2 pairs at 2.60 Å, all at 3.63 Å and half at 4.71 Å", "energy_meV_per_magnetic_atom": -1.6}, {"order": "spins opposed in all of the O1–O2 pairs at 2.61 Å, none of the O2–O2 pairs at 3.63 Å, all of the O1–O2 pairs at 3.89 Å and none of the O2–O2 pairs at 4.71 Å", "energy_meV_per_magnetic_atom": -1.6}, {"order": "the ground state's order (spins opposed in all of the O2–O2 pairs at 2.60 Å, none at 3.63 Å and none at 4.71 Å)", "energy_meV_per_magnetic_atom": -1.5}, {"order": "spins opposed in none of the O2–O2 pairs at 2.60 Å, all of the O1–O2 pairs at 2.61 Å, none of the O2–O2 pairs at 3.63 Å, all of the O1–O2 pairs at 3.89 Å and none of the O2–O2 pairs at 4.71 Å", "energy_meV_per_magnetic_atom": 0}]}, "structure": {"cell": {"a": 6.337, "c": 9.214}, "sites": [["Rb", "2a", 0, 0, 0], ["Rb", "4d", 0, 0.5, 0.25], ["Ir", "2b", 0, 0, 0.5], ["O", "4e", 0, 0, 0.2997], ["O", "8h", 0.2466, 0.3565, 0]], "relaxed_in": "r²SCAN", "starting_structure": "a calculated one from the Alexandria database"}, "ground_state": {"method": "r²SCAN", "program": "dft", "energy_above_hull_meV_per_atom": 90}, "notes_on_the_results": {"notes": ["By their coarse meshes of k-points, the list's energies can be several meV off.", "Spins are opposed in all of the O2–O2 pairs at 2.61 Å and in none at 3.62 Å. The spins form (110) layers 0.9 to 1.3 Å apart, two up and two down.", "This is the lowest state found from 54 collinear starts. The list's distances and energies, per magnetic atom, are from rougher runs with fewer k-points, on the structure relaxed from parallel spins. With the two compared states relaxed and with the full k-points, this state lies 2.9 meV per magnetic atom below the state that parallel spins led to. The order that is lowest in the list ends 0.7 meV per magnetic atom above this one. Some spins of a parallel start turned over by themselves, so there is no relaxed parallel state to compare with. One of the rougher runs did end with its spins parallel (0.3 μB on only half of the Ir and 0.2 to 0.5 μB on O), at +48 on the list's scale. The list leaves out further states, from −1.6 up. The atoms that count as magnetic here are 2/3 of the O."]}}